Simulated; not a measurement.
{"formula": "RbMgScBr6", "space_group": "P-31c", "property": "Bader charges", "method": {"name": "r²SCAN+rVV10, with Bader's analysis of the density", "program": "our DFT code", "known_error": "In our tests on over 100 crystals, our DFT code's and VASP's mean charges of an element differed by 0.01 e in the median, and by about 0.3 e at most, in perchlorates, where our DFT code's match a calculation with all the electrons."}, "notes": ["A Bader charge is not an oxidation state: in a salt it's usually smaller, and in an alloy it also counts how the atoms share the space.", "Our own script averages the atoms' charges, and gives any maximum of the density on a bond between two like atoms of a non-metal or metalloid to those atoms.", "The remaining notes are on the crystal's structure and ground state.", "The gap of a halide in r²SCAN+rVV10 is typically 25 to 35% too narrow, by our tests."], "values": {"mean_charges_e": {"Rb": 0.87, "Mg": 1.72, "Sc": 1.94, "Br": -0.75}, "mean_basin_volumes_Å3": {"Rb": 29.4, "Mg": 5.9, "Sc": 10.3, "Br": 40.2}}, "structure": {"cell": {"a": 6.862, "c": 14.996}, "sites": [["Rb", "2b", 0, 0, 0], ["Mg", "2c", "1/3", "2/3", 0.25], ["Sc", "2d", "2/3", "1/3", 0.25], ["Br", "12i", 0.0017, 0.3703, 0.6479]], "relaxed_in": "r²SCAN+rVV10", "starting_structure": "a calculated one from the Alexandria database"}, "ground_state": {"method": "r²SCAN+rVV10", "program": "our DFT code", "energy_above_hull_meV_per_atom": 28, "magnetic_order": "none"}, "notes_on_the_results": {"notes": ["The basins leave out 6% of the cell, where the density is under 0.001 electrons per bohr³."]}, "run_times": {"this_property": ["Our DFT code, r²SCAN+rVV10 single point with Bader charges (18 atoms, 75 k-points): 14 s on 16 vCPUs (Intel Xeon)."]}}